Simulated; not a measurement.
{"formula": "Mn2Ru", "space_group": "Cmcm", "property": "plasma frequency and Fermi velocity", "method": {"name": "r²SCAN", "program": "The DFT code and BoltzTraP2 26.3.1", "known_error": "In our tests on 28 metals, its plasma frequencies missed the measured ones by 13% in the median and were mostly too high, most of all in the magnets Fe and FeSn, at 1.7 and 2.6 times the measured."}, "notes": ["BoltzTraP2 interpolated the bands from 2856 irreducible k-points. The sums over the Fermi surface are at 300 K, without spin–orbit coupling. The plasma frequency is Drude's, unscreened. All electrons are taken to have one mean free path λ, which isn't calculated. Correlations that make electrons heavier are left out.", "These are the figures of the magnetic order that is given, and can change much with that order.", "The remaining notes are on the crystal's structure and ground state.", "r²SCAN can give a metal moments that are too large, or that the real one lacks, and can choose the wrong order.", "r²SCAN's large moments on Mn made several metals' volumes over 5% too large in our tests."], "caution": "The crystal's structure or ground state is in some doubt; see the notes after the results.", "structure": {"cell": {"a": 3.272, "b": 12.032, "c": 4.19}, "sites": [["Mn", "4c", 0, 0.0791, 0.25], ["Mn", "4c", 0, 0.7466, 0.25], ["Ru", "4c", 0, 0.409, 0.25]], "relaxed_in": "r²SCAN", "starting_structure": "a calculated one from the Alexandria database"}, "values": {"plasma_frequency_eV": 3.24, "rms_fermi_velocity_1e5_m_per_s": 3.88, "resistivity_times_mean_free_path_1e-16_ohm_m2": 19.5, "lowest_plasma_frequency_eV": 2.49, "highest_plasma_frequency_eV": 4.03, "resistivity_times_mean_free_path_along_best_axis_1e-16_ohm_m2": 13.5, "resistivity_times_mean_free_path_along_worst_axis_1e-16_ohm_m2": 31.3, "spin_polarisation_of_current_percent": 27}, "ground_state": {"method": "r²SCAN", "program": "dft", "energy_above_hull_meV_per_atom": 15, "magnetic_order": "ferrimagnetic"}, "notes_on_the_results": {"notes": ["The plasma frequency is 4.03 eV along c, 3.01 along a and 2.49 along b, with a root mean square of 3.24.", "The resistivity times λ is 13.5 × 10⁻¹⁶ Ω m² along c, 21.0 along a and 31.3 along b, with a harmonic mean of 19.5.", "The mean plasma frequency is 2.58 eV for the majority spin and 1.95 eV for the minority spin, which add in squares. In these sums the two spins have 0.21 and 0.15 states per eV and atom, with root-mean-square velocities of 4.07 and 3.60 × 10⁵ m/s. With one relaxation time, the current's spin polarisation is 27%, in favour of the majority spin.", "The remaining notes are on the crystal's structure and ground state.", "The crystal's relaxation moved far from the starting structure.", "Its opposed Mn moments are equal, as in an antiferromagnet, and it counts as ferrimagnetic only because no symmetry relates their sites."]}, "run_times": {"this_property": ["r²SCAN single point with band energies, 11 runs (6 atoms, 1,050 k-points, spin-polarised): from 9 s (bands at 168 k-points) to 31 s (bands at 320 k-points) on 16 vCPUs, summing to 3.0 min.", "BoltzTraP2, band interpolation and Boltzmann transport, 4 runs (6 atoms, 8 bands): from 9 s (168 irreducible k-points) to 63 s (2,856 irreducible k-points) on 4 vCPUs (AMD EPYC), summing to 92 s.", "Together these used 53 vCPU-minutes."]}}